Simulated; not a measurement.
{"formula": "ZrPN3", "space_group": "C2/c", "property": "electronic permittivity and Born charges", "method": {"name": "HSE06 perturbation theory, with the ions held, on the structure from r²SCAN", "program": "dft", "known_error": "In our tests of HSE06 on 19 crystals without moments, the electronic permittivity was typically 2% from the measured one, and at worst 35% too low."}, "notes": ["The indices and the reflectance, at normal incidence, hold well below the gap and above the vibrations, and the polarisability is by Clausius and Mossotti's relation. A single permittivity is a mean over directions, and the single index and the reflectance follow from the mean electronic permittivity. The principal indices are listed lowest first, and the birefringence is their spread.", "Tensors have x along a and y in the plane of a and b, and a Born tensor is that of the atom at its site's listed position, with a row for each direction of the field. An element's sites are numbered in the structure's order.", "The structure's stability wasn't tested in HSE06.", "The remaining notes are on the crystal's structure and ground state.", "The gap in r²SCAN is typically 20 to 30% too narrow, by our tests."], "values": {"electronic_permittivity": 6.15, "refractive_index": 2.48, "principal_refractive_indices": [2.415, 2.437, 2.586], "birefringence": 0.172, "reflectance_below_the_gap": 0.181, "electronic_polarisability_Å3_per_formula_unit": 8.33, "electronic_permittivity_tensor": [[5.96, 0, 0.31], [0, 5.94, 0], [0.31, 0, 6.56]], "born_charges_e": [{"site": "Zr1", "mean": 5.48, "tensor": [[4.81, 0, -0.03], [0, 5.65, 0], [-0.89, 0, 5.99]]}, {"site": "Zr2", "mean": 4.68, "tensor": [[3.99, 0, 0.12], [0, 4.48, 0], [0.6, 0, 5.57]]}, {"site": "P", "mean": 4.24, "tensor": [[5.02, 0.44, 0.55], [-0.17, 3.48, 0.57], [0.73, 0.55, 4.22]]}, {"site": "N1", "mean": -3.33, "tensor": [[-3.91, -0.01, -0.79], [0.11, -2.84, 0.3], [-0.62, -0.05, -3.23]]}, {"site": "N2", "mean": -3.11, "tensor": [[-2.83, -1.17, -0.24], [-1.19, -3.18, 0.22], [-0.33, 0.36, -3.33]]}, {"site": "N3", "mean": -2.88, "tensor": [[-2.68, 0.35, 0.43], [0.11, -2.52, -0.41], [0.36, -0.41, -3.44]]}]}, "structure": {"cell": {"a": 9.821, "b": 8.862, "c": 5.261, "beta": 105.36}, "sites": [["Zr", "4e", 0, 0.1034, 0.25], ["Zr", "4e", 0, 0.6739, 0.25], ["P", "8f", 0.2097, 0.4079, 0.2533], ["N", "8f", 0.1211, 0.1043, 0.6561], ["N", "8f", 0.1285, 0.2578, 0.1343], ["N", "8f", 0.1435, 0.4698, 0.5002]], "relaxed_in": "r²SCAN", "starting_structure": "a calculated one from the Alexandria database"}, "ground_state": {"method": "r²SCAN", "program": "dft", "energy_above_hull_meV_per_atom": 0, "magnetic_order": "none"}, "run_times": {"this_property": ["HSE06 single point (20 atoms, 24 k-points): 12 s on 16 vCPUs (AMD EPYC).", "HSE06 DFPT permittivity and Born charges with their ground state (20 atoms, 24 k-points, further k-points of its own for the field's response): 87 s on 16 vCPUs (AMD EPYC).", "Together these used 26 vCPU-minutes."]}}